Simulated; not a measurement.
{"formula": "Hg2ZnSe3", "space_group": "Cc", "property": "quasiparticle band gap", "method": {"name": "G₀W₀ from HSE06, without phonons or spin–orbit coupling", "program": "dft", "known_error": "In our tests on six crystals whose gaps in r²SCAN are too narrow to start from, G₀W₀ from HSE06 without spin–orbit coupling was 0.1 to 0.5 eV wider than the measured gap."}, "notes": ["Spin–orbit coupling on Hg can narrow the gap by tenths of an eV or more where its p or d states form a band edge, above all a degenerate one.", "The DFT code gives the quasiparticle levels, and our own scripts extrapolate them in plane waves and k-points and interpolate them onto a denser mesh of k-points."], "caution": "The crystal's structure or ground state is in some doubt; see the notes after the results.", "values": {"band_gap_eV": 0.77, "gap_type": "direct", "valence_top_at": "Γ", "conduction_bottom_at": "Γ", "least_direct_gap_eV": 0.77, "numerical_error_eV": 0.06, "quasiparticle_weight_at_valence_top": 0.75, "quasiparticle_weight_at_conduction_bottom": 0.78, "gap_between_the_same_states_in_HSE06_eV": 0.57, "gap_between_the_same_states_with_bare_exchange_eV": 5.3, "band_gap_with_spin_orbit_eV": null}, "structure": {"cell": {"a": 7.29, "b": 12.711, "c": 7.276, "beta": 109.05}, "sites": [["Hg", "4a", 0, 0.0847, 0], ["Hg", "4a", 0.0058, 0.2569, 0.5009], ["Zn", "4a", 0.0007, 0.4203, -0.0008], ["Se", "4a", 0.1147, 0.4287, 0.3566], ["Se", "4a", 0.1213, 0.2623, 0.8863], ["Se", "4a", 0.1468, 0.0852, 0.3861]], "relaxed_in": "r²SCAN+rVV10", "starting_structure": "a calculated one from the Alexandria database"}, "ground_state": {"method": "r²SCAN+rVV10", "program": "dft", "energy_above_hull_meV_per_atom": 23, "band_gap_eV": 0.0, "band_gap_with_spin_orbit_eV": 0.0, "magnetic_order": "none"}, "notes_on_the_results": {"notes": ["On 96 k-points, with the screening and the empty bands cut off at 100 eV, G₀W₀'s gap is an unconverged 0.69 eV. Extrapolating the mesh, from 36 and 96 points, changes that by +0.04 eV. Extrapolating the basis, by runs with harder PAW files and cutoffs of up to 260 eV on a coarser mesh, and by a remainder that is fitted to higher cutoffs in small cells, changes it by +0.04 eV. The numerical error is about ±0.06 eV, mostly from the basis.", "Spin–orbit coupling leaves r²SCAN with little or no gap, so its effect isn't estimated.", "The gap with spin–orbit coupling isn't given. The coupling's effect is taken from r²SCAN's band edges, and without a hybrid the crystal has hardly any gap.", "The remaining notes are on the crystal's structure and ground state.", "The ground state's bands, in r²SCAN+rVV10, touch or overlap only slightly, and that functional can close a real gap."]}, "run_times": {"this_property": ["G₀W₀@HSE06 quasiparticle energies with their ground state, 4 runs (12 atoms): from 47 s (24 k-points, 824 bands, 100 eV screening cutoff) to 3.7 min (96 k-points, 824 bands, 100 eV screening cutoff) on 60 vCPUs (Intel Xeon), summing to 6.9 min.", "G₀W₀@HSE06 quasiparticle energies with their ground state (12 atoms, 4 k-points, 824 bands, 100 eV screening cutoff): 42 s on 4 vCPUs (Intel Xeon).", "G₀W₀@HSE06 quasiparticle energies with their ground state, 2 runs (12 atoms, 4 k-points): 38 s (886 bands, 105 eV screening cutoff) and 42 s (1,641 bands, 165 eV screening cutoff) on 16 vCPUs.", "r²SCAN+rVV10 single point with band energies, 2 runs (12 atoms, 160 k-points): 51 s (bands at 17 k-points) and 55 s (bands at 25 k-points) on 4 vCPUs (Intel Xeon 6975P-C).", "r²SCAN single point (12 atoms, 36 k-points): 20 s on 4 vCPUs (AMD EPYC).", "r²SCAN single point (12 atoms, 288 k-points): 24 s on 16 vCPUs (AMD EPYC).", "r²SCAN single point with band energies, 2 runs (12 atoms, 160 k-points): 17 s (bands at 5 k-points) and 43 s (bands at 241 k-points) on 16 vCPUs (AMD EPYC).", "r²SCAN+SOC single point with band energies (12 atoms, 100 k-points, with a search for the band edges over many further k-points): 4 s on one H100 GPU.", "r²SCAN single point with band energies (12 atoms, 160 k-points, bands at 2 k-points): 59 s on 4 vCPUs (Intel Xeon 6975P-C).", "Together these used 7.8 vCPU-hours and 4 s of an H100."]}}